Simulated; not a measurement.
{"formula": "BaPu(AsO4)2", "space_group": "C2/m", "property": "band gap", "method": {"name": "HSE06, without phonons or spin–orbit coupling", "program": "dft", "known_error": "We have no test on such magnets, and in our tests on four magnetic dioxides of actinides HSE06 missed the measured gap by 0.3 eV on average."}, "notes": ["The least direct gap is taken within one spin.", "Spin–orbit coupling, which is left out, splits a partly filled f shell, and may change this gap markedly.", "Coordinates of k are in the reciprocal axes of the conventional cell.", "The remaining notes are on the crystal's structure and ground state.", "A partly filled 5f shell has several states in r²SCAN, and a calculation can end in one that is up to 0.1 eV per atom above the lowest, with another gap and another ranking of the magnetic orders.", "r²SCAN puts the filled 5f levels of plutonium too high and the empty ones too low, so the real gap may be much wider than r²SCAN's, as it was by 1.5 to 2 eV in our tests of three dioxides.", "r²SCAN can choose the wrong magnetic order, or give one to a crystal that really has none."], "caution": "The crystal's structure or ground state is in some doubt; see the notes after the results.", "values": {"band_gap_eV": 3.26, "gap_type": "indirect", "valence_top_at": "zone-boundary point k = (0.5, 0.5, 0)", "conduction_bottom_at": "zone-boundary point k = (1, 0, 0)", "least_direct_gap_eV": 3.36, "least_direct_gap_at": "zone-boundary point k = (0.5, 0.5, 0)", "band_gap_with_spin_orbit_eV": null}, "structure": {"cell": {"a": 8.402, "b": 5.641, "c": 8.375, "beta": 93.27}, "sites": [["Ba", "2a", 0, 0, 0], ["Pu", "2c", 0, 0, 0.5], ["As", "4i", 0.3821, 0, 0.7305], ["O", "4i", 0.2548, 0, 0.5656], ["O", "4i", 0.3086, 0, 0.9098], ["O", "8j", 0.0053, 0.2519, 0.2886]], "relaxed_in": "r²SCAN", "starting_structure": "a calculated one from the Open Quantum Materials Database"}, "ground_state": {"method": "r²SCAN", "program": "dft", "energy_above_hull_meV_per_atom": 20, "band_gap_eV": 1.21, "band_gap_with_spin_orbit_eV": 1.22, "magnetic_order": "ferromagnetic", "kind_of_order_is_decided_in_this_method": false}, "notes_on_the_results": {"notes": ["Both edges belong to the majority spin.", "HSE06 with spin–orbit coupling isn't set up here for magnets. The change that the coupling makes in r²SCAN would leave a gap of 3.27 eV, but what it does to this partly filled shell there needn't hold in HSE06.", "The remaining notes are on the crystal's structure and ground state.", "The ground state's moments on plutonium are the spins alone, without the orbital moments that spin–orbit coupling brings. The real moments on plutonium, and their order, may be quite different, or they may vanish.", "The magnetic order is undecided, since the lowest states are too close to rank with confidence.", "The gap depends on the order: in r²SCAN and on the same k-points, another state, with opposed spins and no net moment, has a gap that is 0.07 eV wider."]}, "run_times": {"this_property": ["HSE06 single point, 2 runs (12 atoms, 32 k-points, spin-polarised): 88 to 89 s each on 16 vCPUs (AMD EPYC).", "PBEsol+U single point, 2 runs (12 atoms, 16 k-points, spin-polarised): 10 to 15 s each on 4 vCPUs (Intel Xeon).", "PBEsol+U search for the lowest filling of the orbitals (12 atoms, 16 k-points, spin-polarised, light settings): 37 s on 4 vCPUs (Intel Xeon).", "Together these used 51 vCPU-minutes."]}}